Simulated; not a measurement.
{"formula": "C12H15BrN2O2", "space_group": "P2_1/m", "property": "electric field gradients and quadrupole couplings", "method": {"name": "r²SCAN+rVV10", "program": "dft", "known_error": "In our tests on 74 crystals, 83 quadrupole couplings of various elements lay typically 10% from the measured ones, and within 25% four times in five, though small ones can be far off."}, "notes": ["The gradients are for atoms at rest. Vzz is the tensor's principal value of largest size. A coupling is the size of eQVzz/h, for the isotope's tabulated quadrupole moment Q (Stone, IAEA, INDC(NDS)-0833, 2021). A site's number counts its element's sites in the structure's order.", "Our tests had no ²H, and no ¹⁴N in a molecule. Where water or a CH₃, NH₃ or NH₄ group turns, a measured coupling is an average, and can be far smaller.", "The remaining notes are on the crystal's structure and ground state.", "In a crystal of molecules, the gap in r²SCAN+rVV10 was typically 35 to 45% narrower than by G₀W₀ in our tests."], "caution": "Some of these results are doubtful; see the notes after them.", "values": {"sites": {"C1": {"Vzz_1e21_V_per_m2": -1.47, "asymmetry": 0.77}, "C2": {"Vzz_1e21_V_per_m2": 0.72, "asymmetry": 0.35}, "C3": {"Vzz_1e21_V_per_m2": 0.37, "asymmetry": 0.92}, "C4": {"Vzz_1e21_V_per_m2": 1.96, "asymmetry": 0.94}, "C5": {"Vzz_1e21_V_per_m2": 1.85, "asymmetry": 0.1}, "C6": {"Vzz_1e21_V_per_m2": 0.31, "asymmetry": 0.67}, "C7": {"Vzz_1e21_V_per_m2": -0.35, "asymmetry": 0.35}, "C8": {"Vzz_1e21_V_per_m2": 0.92, "asymmetry": 0.69}, "C9": {"Vzz_1e21_V_per_m2": -0.42, "asymmetry": 0.48}, "H1": {"Vzz_1e21_V_per_m2": 2.7, "asymmetry": 0.01, "isotope": "2H", "quadrupole_coupling_size_MHz": 0.187, "highest_NQR_line_MHz": 0.14}, "H2": {"Vzz_1e21_V_per_m2": 2.75, "asymmetry": 0.01, "isotope": "2H", "quadrupole_coupling_size_MHz": 0.19, "highest_NQR_line_MHz": 0.143}, "H3": {"Vzz_1e21_V_per_m2": 2.83, "asymmetry": 0.0, "isotope": "2H", "quadrupole_coupling_size_MHz": 0.195, "highest_NQR_line_MHz": 0.147}, "H4": {"Vzz_1e21_V_per_m2": 2.7, "asymmetry": 0.02, "isotope": "2H", "quadrupole_coupling_size_MHz": 0.187, "highest_NQR_line_MHz": 0.141}, "H5": {"Vzz_1e21_V_per_m2": 2.74, "asymmetry": 0.01, "isotope": "2H", "quadrupole_coupling_size_MHz": 0.189, "highest_NQR_line_MHz": 0.142}, "H6": {"Vzz_1e21_V_per_m2": 2.7, "asymmetry": 0.03, "isotope": "2H", "quadrupole_coupling_size_MHz": 0.187, "highest_NQR_line_MHz": 0.141}, "H7": {"Vzz_1e21_V_per_m2": 2.73, "asymmetry": 0.01, "isotope": "2H", "quadrupole_coupling_size_MHz": 0.189, "highest_NQR_line_MHz": 0.142}, "H8": {"Vzz_1e21_V_per_m2": 2.71, "asymmetry": 0.02, "isotope": "2H", "quadrupole_coupling_size_MHz": 0.187, "highest_NQR_line_MHz": 0.142}, "H9": {"Vzz_1e21_V_per_m2": 2.72, "asymmetry": 0.01, "isotope": "2H", "quadrupole_coupling_size_MHz": 0.188, "highest_NQR_line_MHz": 0.141}, "O1": {"Vzz_1e21_V_per_m2": 19.6, "asymmetry": 0.86, "isotope": "17O", "quadrupole_coupling_size_MHz": 12.1, "highest_NQR_line_MHz": 3.28}, "O2": {"Vzz_1e21_V_per_m2": 20.9, "asymmetry": 0.39, "isotope": "17O", "quadrupole_coupling_size_MHz": 12.9, "highest_NQR_line_MHz": 3.77}, "N1": {"Vzz_1e21_V_per_m2": 10.5, "asymmetry": 0.73, "isotope": "14N", "quadrupole_coupling_size_MHz": 5.17, "highest_NQR_line_MHz": 4.82}, "N2": {"Vzz_1e21_V_per_m2": 5.95, "asymmetry": 0.75, "isotope": "14N", "quadrupole_coupling_size_MHz": 2.94, "highest_NQR_line_MHz": 2.76}, "Br": {"Vzz_1e21_V_per_m2": 84.6, "asymmetry": 0.11, "Vzz_axis": "towards a neighbouring C", "isotope": "79Br", "quadrupole_coupling_size_MHz": 632, "highest_NQR_line_MHz": 316}}}, "structure": {"cell": {"a": 9.099, "b": 6.612, "c": 9.294, "beta": 98.6}, "sites": [["C", "2e", 0.0125, 0.25, 0.4943], ["C", "2e", 0.0901, 0.25, 0.1769], ["C", "2e", 0.1564, 0.25, 0.0345], ["C", "2e", 0.1556, 0.25, 0.4507], ["C", "2e", 0.2154, 0.25, 0.308], ["C", "2e", 0.4731, 0.25, 0.1522], ["C", "4f", 0.2522, 0.0608, 0.0272], ["C", "4f", 0.3112, 0.0584, 0.299], ["C", "4f", 0.3775, 0.0604, 0.157], ["H", "2e", 0.0648, 0.25, 0.9434], ["H", "2e", 0.5267, 0.25, 0.0544], ["H", "2e", 0.5612, 0.25, 0.2465], ["H", "4f", 0.0199, 0.1162, 0.1808], ["H", "4f", 0.184, 0.5756, 0.0295], ["H", "4f", 0.2411, 0.5752, 0.3033], ["H", "4f", 0.2981, 0.0589, 0.9248], ["H", "4f", 0.4004, 0.0515, 0.3918], ["H", "4f", 0.4467, 0.5746, 0.1546], ["O", "2e", 0.1617, 0.25, 0.6947], ["O", "2e", 0.3841, 0.25, 0.6093], ["N", "2e", 0.0163, 0.25, 0.6354], ["N", "2e", 0.2497, 0.25, 0.5757], ["Br", "2e", 0.825, 0.25, 0.3809]], "relaxed_in": "r²SCAN+rVV10", "starting_structure": "a measured one from the Crystallography Open Database"}, "ground_state": {"method": "r²SCAN+rVV10", "program": "dft", "energy_above_hull_meV_per_atom": 329, "magnetic_order": "none"}, "notes_on_the_results": {"notes": ["By Löwdin's projections, Br's p orbital along the axis of Vzz holds 1.13 electrons, and the two across it 1.93 each on average. These counts move charge from anions to cations, so they compare only between sites with like neighbours, and to about 0.03 electron. In our tests such counts followed large changes of a gradient, but not always those of about 10%.", "Where the asymmetry is near 1, Vzz's sign and axis say little."]}, "run_times": {"this_property": ["r²SCAN+rVV10 single point with electric field gradients (64 atoms, 72 k-points): 29 s on 16 vCPUs (Intel Xeon).", "r²SCAN+rVV10 single point (64 atoms, 72 k-points): 22 s on 16 vCPUs (AMD EPYC).", "Together these used 14 vCPU-minutes."]}}